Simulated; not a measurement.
{"formula": "ZnS", "space_group": "F-43m", "property": "a dopant's or impurity's charge states, levels and formation energy", "of": {"defect": "interstitial O"}, "series": ["Guests between the atoms in ZnS (F-43m)", "O between the atoms in different crystals"], "results": {"r²SCAN": {"method": {"name": "r²SCAN supercell at one k-point, searched from several starting structures in PBEsol, corrected for its size, and set against HSE06's band edges, with the energies of the states that are stable or nearly so from a larger supercell of 128 atoms", "program": "VASP 6.6.1 for the supercells and the alignment of the band edges, and our DFT code for the host's permittivities, gap in HSE06 and competing phases, with our own scripts for the search, the relaxations and the size correction", "known_error": "As it's run here, against 10 measured levels of interstitials (all in Si or Ge), this method was 0.08 eV off on average, or 7% of the gap (18% at worst), where guessing mid-gap is 27% off. Any that it didn't find in the gap (2) count as at its edge. That passed our mark. The tests of the method as it's run here weren't blind: the calculation, and our rules for which values count, were refined after results on those cases had been seen, though nothing was fitted to them. Formation energies were checked only for 8 interstitial 3d metals in Si, and were 0.43 eV (16%) from measured ones on average, and mostly too low.", "formation_energies": "They are VASP's, all raised by 0.09 eV, which is our DFT code's difference from it on single points at a charge of 0, each with its own elements. That is because VASP's PAW files here are lighter."}, "values": {"host_band_gap_in_HSE06_eV": 3.38, "stable_charges": [1, 0, -2], "transition_levels": [{"charges": "+1/0", "above_valence_band_eV": 0.5, "below_conduction_band_eV": 2.88}, {"charges": "0/-2", "above_valence_band_eV": 2.23, "below_conduction_band_eV": 1.14}], "formation_energy_with_fermi_level_at_valence_band_top_eV": {"+1": 1.67, "0": 2.17, "-1": 5.05, "-2": 6.64}, "formation_energy_with_fermi_level_in_mid_gap_eV": 2.17, "growth_for_these_energies": {"favours_the_defect": "most", "chemical_potentials_from_elements_at_0_K_eV": {"O": -1.85}, "in_equilibrium_with": ["solid ZnSO₄ from the Materials Project"]}, "unpaired_electrons": {"+1": 1, "0": 0, "-2": 0}}, "bader_charges": {"method": "Bader's partition of r²SCAN's density in our DFT code, on VASP's structures and spins, in units of e. They are usually much smaller than formal charges.", "by_the_cell's_charge": {"+1": {"guest": -1.21, "nearest_neighbours": [{"element": "S", "count": 1, "mean_charge": 0.45, "in_the_perfect_crystal": -0.97}]}, "0": {"guest": -1.24, "nearest_neighbours": [{"element": "Zn", "count": 1, "mean_charge": 1.05, "in_the_perfect_crystal": 0.97}, {"element": "S", "count": 1, "mean_charge": 0.09, "in_the_perfect_crystal": -0.97}]}, "−2": {"guest": -1.29, "nearest_neighbours": [{"element": "Zn", "count": 4, "mean_charge": 1.07, "in_the_perfect_crystal": 0.97}]}}}, "second_code": {"method": "Our DFT code repeated the stable states in r²SCAN as single points on VASP's structures and spins, with its own PAW files and its own energies of the elements. It then searched each for a lower electronic state, with the spin free and the atoms held. The structures, the band edges, any change in a larger supercell and any hydrogen-like estimate are taken from the first calculation, so those aren't checked.", "levels_above_valence_band": {"(+1/0)": {"VASP_eV": 0.5, "dft_eV": 0.48, "difference_as_percent_of_the_gap": -0.5}, "(0/−2)": {"VASP_eV": 2.23, "dft_eV": 2.2, "difference_as_percent_of_the_gap": -0.9}}, "formation_energy_from_the_elements_in_mid_gap": {"VASP_eV": 0.23, "dft_eV": 0.31, "difference_as_percent": 39.6}, "search_by_charge": {"+1": "It found no state more than 0.05 eV lower.", "0": "It found no state more than 0.05 eV lower.", "−2": "It found no state more than 0.05 eV lower."}}, "g0w0": {"method": "Our DFT code ran G₀W₀ from r²SCAN, without spin–orbit coupling, on the host's own cell, with a k-mesh of 4×4×4, and on the defect's closed shells, with the supercell's 54 sites and one k-point. A closed shell's quasiparticle gives the level with the atoms held, and our own code corrects that for the cell's size, taking its charge as a point. VASP's energy of the relaxation that follows is added where an electron leaves, and subtracted where one arrives. A level that takes several electrons at once is the mean of its steps. These levels weren't converged in the cell's size or checked against measurements, and a d or f level can depend strongly on the functional from which G₀W₀ starts.", "host's_gap_eV": 3.77, "levels": {"(+1/0)": {"r²SCAN's_level_as_percent_of_HSE06's_gap": 15, "G₀W₀'s_level_above_its_valence_band_eV": 0.33, "as_percent_of_its_gap": 9, "steps": [{"from_charge": 0, "to_charge": 1, "G₀W₀'s_level_with_the_atoms_held_eV": 0.0, "r²SCAN's_relaxation_energy_eV": 0.26, "change_in_a_larger_supercell_eV": 0.08}]}}}}, "HSE06": {"method": {"name": "HSE06 supercell at one k-point, with the atoms relaxed from where r²SCAN left them after a search in PBEsol, and corrected for its size, with r²SCAN's changes of energy in a larger supercell of 128 atoms", "program": "Our DFT code, after the semilocal runs in VASP 6.6.1, with our own scripts for the search, the relaxations and the size correction", "known_error": "As it's run here, against 9 measured levels of interstitials (all in Si or Ge), this method was 0.13 eV off on average, or 12% of the gap (28% at worst), where guessing mid-gap is 26% off. Any that it didn't find in the gap (2) count as at its edge. That missed our pass mark, since it lacked over a fifth of the levels. It gave no value for 1 more. The tests of the method as it's run here weren't blind: the calculation, and our rules for which values count, were refined after results on those cases had been seen, though nothing was fitted to them."}, "values": {"host_band_gap_eV": 3.38, "stable_charges": [1, 0, -2], "transition_levels": [{"charges": "+1/0", "above_valence_band_eV": 0.42, "below_conduction_band_eV": 2.95}, {"charges": "0/-2", "above_valence_band_eV": 2.32, "below_conduction_band_eV": 1.05}]}}, "DD-RSH-CAM": {"method": {"name": "DD-RSH-CAM supercell at one k-point, with the atoms relaxed from where r²SCAN left them after a search in PBEsol, and corrected for its size, with r²SCAN's changes of energy in a larger supercell of 128 atoms", "program": "Our DFT code, after the semilocal runs in VASP 6.6.1, with our own scripts for the search, the relaxations and the size correction", "known_error": "As it's run here, against 9 measured levels of interstitials (all in Si or Ge), this method was 0.23 eV off on average, or 20% of the gap (54% at worst), and mostly too high, where guessing mid-gap is 26% off. Any that it didn't find in the gap (2) count as at its edge. That missed our pass mark, since it lacked over a fifth of the levels. It gave no value for 1 more. The tests of the method as it's run here weren't blind: the calculation, and our rules for which values count, were refined after results on those cases had been seen, though nothing was fitted to them."}, "values": {"host_band_gap_eV": 4.09, "stable_charges": [1, 0, -2], "transition_levels": [{"charges": "+1/0", "above_valence_band_eV": 0.84, "below_conduction_band_eV": 3.25}, {"charges": "0/-2", "above_valence_band_eV": 2.74, "below_conduction_band_eV": 1.36}]}}}, "agreement": "The functionals r²SCAN, HSE06 and DD-RSH-CAM agree that this defect can turn positive (a donor level) or negative (an acceptor level), and that it is stable at a charge of +1, 0 and −2. A level counts here however deep it is, and needn't dope the crystal. Of the levels that can be compared, (+1/0) differs most: r²SCAN, HSE06 and DD-RSH-CAM put it 15%, 12% and 21% of the way up their gaps, and differ by 9% of the gap. These results aren't independent: the hybrids start from r²SCAN's structures and spins, or from each other's, and try no other charge, and r²SCAN takes HSE06's band edges.", "formation_energy_from_the_elements_in_mid_gap": {"about": "The guest comes from its element at 0 K, and any atom that it replaces returns to its own, so no compound limits their chemical potentials. The Fermi level is in the middle of HSE06's gap, and each method has its own lowest charge there. The elements have r²SCAN's structures and magnetic orders in each method, but for weak moments and moves worth under 0.05 eV, and any change that r²SCAN found in a larger supercell is added in each. Unless it's noted otherwise, the r²SCAN and rev-vdW-DF2 values are VASP's, shifted by our DFT code's difference from it on single points in r²SCAN. The HSE06 value comes from the same code and supercells as its levels, with no dispersion forces. The rev-vdW-DF2 value comes from single points in VASP on r²SCAN's structures and spins, at each charge within 0.5 eV of the lowest in r²SCAN. HSE06's and rev-vdW-DF2's formation energies haven't been checked against measurements.", "r²SCAN": {"program": "VASP, shifted towards our DFT code", "charge": 0, "energy_eV": 0.31}, "HSE06": {"program": "our DFT code", "charge": 0, "energy_eV": 0.51, "by_charge_with_fermi_level_at_valence_band_top_eV": {"+1": 0.09, "0": 0.51, "−2": 5.16}}, "rev-vdW-DF2": {"program": "VASP, shifted towards our DFT code", "charge": 0, "energy_eV": 0.2}, "agreement": {"on_the_sign": "they agree", "spread_eV": 0.31, "spread_as_percent_of_the_mean_size": 91}}, "explaining_quantities": {"about": "These are for the first supercell, and the charges that came out stable, except those whose energy is only an estimate. Each functional relaxes from the last one's structure, and stops once it's predicted to gain under 8 meV more (16 in r²SCAN, after its first step), so distances may be a few hundredths of an Å off its own minimum, or still the last one's. One k-point can split bonds that should be equal, by as much as 6% for a soft centre in a narrow gap, and so a splitting of that size doesn't show a real distortion. A guest's move off its site may be false too. Orbitals are Kohn–Sham ones at the supercell's one k-point, which misses the band edges, and count from that functional's own valence-band top with no correction for the cell's charge, so they aren't transition levels. The nearest atoms needn't all be bonded.", "host_band_edges_on_r²SCAN's_structure_with_the_mean_potentials_aligned": {"r²SCAN": {"valence_band_top_eV": 0.0, "conduction_band_bottom_eV": 2.71}, "HSE06": {"valence_band_top_eV": -0.45, "conduction_band_bottom_eV": 2.92}}, "host_static_permittivity_in_r²SCAN_principal_values": [8.5, 8.5, 8.5], "r²SCAN": {"moments_and_shares": "within VASP's atomic spheres", "by_charge": {"+1": {"nearest_atoms_Å": {"S": [1.59, 3.21], "Zn": [2.1, 2.14]}, "largest_move_of_a_host_atom_Å": 0.57, "the_cell's_moment_μB": 1, "moment_on_the_guest_μB": 0.18, "highest_filled_orbital": {"eV": -0.16, "percent_on_the_guest": 0}, "lowest_empty_orbital": {"eV": 0.36, "percent_on_the_guest": 21}}, "0": {"no_atom_moved_in_this_functional": true, "nearest_atoms_Å": {"S": [1.62, 2.81], "Zn": [1.89, 2.66]}, "largest_move_of_a_host_atom_Å": 0.44, "the_cell's_moment_μB": 0, "highest_filled_orbital": {"eV": 0.04, "percent_on_the_guest": 31}, "lowest_empty_orbital": {"eV": 3.61, "percent_on_the_guest": 1}}, "-2": {"no_atom_moved_in_this_functional": true, "nearest_atoms_Å": {"Zn": [1.99, 2.0, 2.0, 2.0]}, "largest_move_of_a_host_atom_Å": 0.36, "the_cell's_moment_μB": 0, "highest_filled_orbital": {"eV": 0.71, "percent_on_the_guest": 39}, "lowest_empty_orbital": {"eV": 3.72, "percent_on_the_guest": 0}}}}, "HSE06": {"moments_and_shares": "Hirshfeld's and Voronoi's, in our DFT code", "by_charge": {"+1": {"nearest_atoms_Å": {"S": [1.55, 3.25], "Zn": [2.13, 2.17]}, "largest_move_of_a_host_atom_Å": 0.59, "the_cell's_moment_μB": 1, "moment_on_the_guest_μB": 0.21, "highest_filled_orbital": {"eV": -0.2, "percent_on_the_guest": 0}, "lowest_empty_orbital": {"eV": 1.26, "percent_on_the_guest": 18}}, "0": {"nearest_atoms_Å": {"S": [1.6, 2.85], "Zn": [1.89, 2.65]}, "largest_move_of_a_host_atom_Å": 0.44, "the_cell's_moment_μB": 0, "highest_filled_orbital": {"eV": -0.04, "percent_on_the_guest": 17}, "lowest_empty_orbital": {"eV": 4.33, "percent_on_the_guest": 1}}, "-2": {"nearest_atoms_Å": {"Zn": [1.98, 1.99, 1.99, 1.99]}, "largest_move_of_a_host_atom_Å": 0.36, "the_cell's_moment_μB": 0, "highest_filled_orbital": {"eV": 0.52, "percent_on_the_guest": 31}, "lowest_empty_orbital": {"eV": 4.43, "percent_on_the_guest": 0}}}}, "DD-RSH-CAM": {"moments_and_shares": "Hirshfeld's and Voronoi's, in our DFT code", "by_charge": {"+1": {"nearest_atoms_Å": {"S": [1.53, 3.25], "Zn": [2.11, 2.14]}, "largest_move_of_a_host_atom_Å": 0.57, "the_cell's_moment_μB": 1, "moment_on_the_guest_μB": 0.22, "highest_filled_orbital": {"eV": -0.21, "percent_on_the_guest": 0}, "lowest_empty_orbital": {"eV": 2.01, "percent_on_the_guest": 18}}, "0": {"nearest_atoms_Å": {"S": [1.57, 2.87], "Zn": [1.88, 2.63]}, "largest_move_of_a_host_atom_Å": 0.42, "the_cell's_moment_μB": 0, "highest_filled_orbital": {"eV": -0.04, "percent_on_the_guest": 15}, "lowest_empty_orbital": {"eV": 5.09, "percent_on_the_guest": 1}}, "-2": {"nearest_atoms_Å": {"Zn": [1.96, 1.96, 1.96, 1.97]}, "largest_move_of_a_host_atom_Å": 0.38, "the_cell's_moment_μB": 0, "highest_filled_orbital": {"eV": 0.41, "percent_on_the_guest": 27}, "lowest_empty_orbital": {"eV": 5.18, "percent_on_the_guest": 0}}}}}, "structure": {"host": {"relaxed_in": "r²SCAN", "relaxed_by": "our DFT code", "cell": {"a": 5.39}, "sites": [["Zn", "4a", 0, 0, 0], ["S", "4c", 0.25, 0.25, 0.25]], "starting_structure": "a measured one from the Crystallography Open Database"}, "defect_in_r²SCAN": {"supercell_vectors_Å": [[-8.085, 0.0, 8.085], [0.0, 8.085, 8.085], [-8.085, 8.085, 0.0]], "the_16_nearest_atoms_from_the_guest_by_charge_Å": {"+1": [["S", -0.08, -1.58, 0.06], ["Zn", 1.41, 0.62, -1.44], ["Zn", -1.46, 0.63, 1.43], ["S", 2.7, 1.74, 0.06], ["S", -0.09, 1.73, -2.73], ["S", 0.02, 1.74, 2.74], ["S", -2.76, 1.74, -0.05], ["Zn", 1.48, -2.54, 1.53], ["Zn", -1.56, -2.53, -1.5], ["Zn", 1.33, 3.12, 1.37], ["Zn", -1.4, 3.11, -1.37], ["S", 2.61, -0.98, -2.64], ["S", -2.67, -0.97, 2.64], ["S", 2.67, -1.01, 2.71], ["S", -2.74, -1.01, -2.7], ["Zn", 4.03, 0.33, 1.35]], "0": [["S", 1.34, -0.36, -0.84], ["Zn", -0.44, 1.52, 1.03], ["Zn", -0.18, -1.59, -2.13], ["S", -1.67, -0.03, 2.26], ["Zn", 2.6, -1.47, 0.75], ["S", -1.58, 2.72, -0.57], ["S", -1.51, -2.75, -0.61], ["Zn", -2.82, -1.36, 0.75], ["Zn", 2.48, 1.34, -1.95], ["S", 1.19, 2.64, 2.12], ["S", -1.5, -0.08, -3.29], ["S", 1.15, -2.72, 2.1], ["Zn", -2.83, 1.27, -1.9], ["Zn", -0.2, -1.37, 3.45], ["Zn", -0.18, -4.09, 0.75], ["S", -4.21, -0.05, -0.58]], "-2": [["Zn", -1.15, -1.15, 1.15], ["Zn", 1.14, 1.16, 1.16], ["Zn", -1.16, 1.15, -1.15], ["Zn", 1.15, -1.16, -1.16], ["S", 2.87, 0.0, 0.0], ["S", 0.0, -0.01, -2.87], ["S", -0.02, 2.88, 0.01], ["S", -0.02, -2.88, 0.01], ["S", -0.02, -0.01, 2.88], ["S", -2.89, -0.01, 0.02], ["Zn", 4.07, -1.36, 1.36], ["Zn", 4.07, 1.36, -1.35], ["Zn", 1.34, 4.08, -1.34], ["Zn", 1.34, 1.35, -4.08], ["Zn", -1.37, -1.36, -4.07], ["Zn", 1.34, -4.08, 1.36]]}}}, "notes": {"on all the methods": ["Charges from +2 to −2 were calculated, in a supercell of 54 atoms whose images lie 11.4 Å apart. There, at one mean-value k-point, away from Γ, VASP relaxed 122 defect structures with PBEsol, and then, with r²SCAN, the best at each charge that the defect held. A relaxation stops, often at its first step in the second functional, once it is predicted to gain under 4 meV more in the first or 8 meV in the second (16 after its first step), and that gain is counted. One that runs out of steps may have up to 50 meV left. The size correction (after Kumagai and Oba) uses a static permittivity of 8.5. Of the structures in PBEsol, 84 began from random places, at charges of +2, +1, 0 and −2, and eight of these came to no usable end. An earlier best structure at each such charge was also relaxed further in PBEsol, towards a tolerance of 0.2 meV. Where PBEsol left other forms near the best there, the lowest few were relaxed in r²SCAN too. Last, seven in PBEsol began from the best structure of a nearby charge. That stage, with its finds carried to nearby charges, lowered the first supercell's own state by 0.06 eV at +2 and 0.23 eV at +1. Since the first supercell's size can decide between close structures, three more of them, at a charge of 0, were relaxed in r²SCAN in a larger one too. No clearly lower state came of that.", "Only its likeliest places and some random ones were calculated, so a lower one may have been missed.", "A guest that takes a host atom's site, and leaves that atom between the others, can count as this defect too, but the search often misses such forms. The values aren't compared with those of the two as separate defects, which may cost less.", "Only the nearest neighbours are listed, so longer bonds may be left out.", "Every value leaves out spin–orbit coupling, which in r²SCAN narrows the host's gap by 0.02 eV (1%).", "The host was relaxed with its symmetry kept. On a coarser k-mesh that both codes took, VASP's gap with the supercell's PAW files differs from our DFT code's in HSE06 by −0.023 eV (−0.7%), and in DD-RSH-CAM by −0.018 eV (−0.4%).", "DD-RSH-CAM's share of exact exchange comes from the electronic permittivity in r²SCAN, and wasn't made self-consistent. Fitted to the screening in the random-phase approximation on r²SCAN's bands, its inverse range is 1.30 Å⁻¹.", "The search can still miss a lower structure. In 91 settled defects of a random sample, twelve further random starting structures at each charge that they held lowered the least energy at some Fermi level by over 0.1 eV in 11, in r²SCAN's first supercell. The median of those falls was 0.4 eV (17% of the gap), and the largest 1.9 eV. Counting unstable charges too, 27 of 424 states fell by over 0.1 eV. This record's search had one more round than was tested there, and how often that still misses a structure wasn't measured.", "At a charge of +2 and +1, the search's last stage replaced its earlier state, for a gain of under 0.5 eV. That earlier state could still be the lower in a larger supercell or a hybrid.", "To scale any error here, 0.1 eV is 3% of this crystal's gap in HSE06. The tests and other runs of ours that the methods' notes cite mostly used earlier builds of the programs."], "on r²SCAN": ["Aligned by the mean electrostatic potential, HSE06's valence-band top lies 0.45 eV below r²SCAN's, and its conduction-band bottom 0.21 eV above r²SCAN's, whose gap is 2.71 eV with the supercell's settings. Unless it is said below, a deep level stays put while those edges move, so its depth changes by that edge's shift.", "With r²SCAN, VASP also relaxed the states that are stable or nearly so in a larger supercell, of 128 atoms whose images lie 15.2 Å apart, and corrected them likewise. That changed their energies by +0.01 eV at +1, +0.09 eV at 0, −0.05 eV at −1 and −0.15 eV at −2. The results include those changes, while the structures and the relaxation that follows a capture are the first cell's. Any other charge takes the change of the nearest one that was repeated. Counting from the valence-band top, the first cell alone gave (+1/0) at 0.42 eV; (0/−2) at 2.35 eV. A still larger cell might move (0/−2) by up to as much again, either way.", "The level (0/−2) takes more than one electron at once (negative U), and there the charge −1 lies 0.65 eV higher.", "At a charge of −2, it has 4 Zn at 2.00 Å. At a charge of 0, it has 1 S at 1.62 Å and 1 Zn at 1.89 Å. At a charge of +1, with one unpaired electron and 73% of the atoms' spin on one S and one O, it has 1 S at 1.59 Å.", "From its element at 0 K, whatever else that would form, it costs 1.86 eV less.", "At a charge of +1 the defect can capture an electron from the conduction-band bottom, which frees 2.88 eV. Its luminescence isn't settled, since in one parabola the forces would account for under half of the relaxation within the cell (as where a bond forms or breaks, or more rarely where one k-point sets the two states' unlike orientations apart in energy). The atoms then move, by 7.0 amu^½ Å in mass-weighted distance. Any error in HSE06's gap passes into these energies. The two charges' structures weren't found in matching places and orientations, and copies that are alike in the crystal can differ in energy in this supercell at its one k-point. So the final state was relaxed again from its copy nearest the initial structure, and ended 0.05 eV higher.", "With the Fermi level at the valence-band top, the formation energy is 2.82 eV at a charge of +2. By these runs that charge is never stable, and in a larger cell the defect may not keep it.", "O₂ is taken as no richer than at 1000 K and 1 bar, and all else is at 0 K. With the Fermi level less than 0.06 eV below the conduction-band bottom its energy is below zero, so it would form until it had pushed the Fermi level back.", "HSE06 often makes so wide a gap too narrow, by a few tenths of an eV or, in the widest, by over 2 eV, so levels may lie further from one edge or both than is given, and one just inside the true gap may be missed. The edges' error also passes into the formation energies of charged states, and of those with a shallow or localised carrier.", "The chemical potentials rest on energies at 0 K in r²SCAN, by our DFT code, of the elements, the host and any competing phases, each relaxed within its symmetry and searched for lower magnetic states in small cells. Those phases were picked from lists of known and predicted crystals by earlier calculations and learned potentials' estimates, so one may have been missed. Unmeasured cells that seem to be only the host with a little of the guest weren't counted."], "on HSE06": ["Our DFT code then relaxed the perfect cell and five of the defect's structures in HSE06, on the same lattice. The perfect cell's atoms hardly moved. The valence-band top is the perfect cell's highest level, moved by HSE06's step from its k-point to the true top, and the gap of 3.4 eV is HSE06's by our DFT code.", "At each structure's end our DFT code searched for a lower electronic state, with the net spin free. The atoms were held in that search, so it can miss a state that is lower only once they have moved. At a charge of +2 it found a state 0.31 eV lower, with a net moment of 0.0 μB, which isn't counted, since a carrier is in a band or a wide orbital there, which gains too much by exchange with itself in so small a cell.", "With r²SCAN, VASP also relaxed the states that are stable or nearly so in a larger supercell, of 128 atoms whose images lie 15.2 Å apart, and corrected them likewise. That changed their energies by +0.01 eV at +1, +0.09 eV at 0, −0.05 eV at −1 and −0.15 eV at −2. HSE06 wasn't run in that cell, and its energies at those charges are given the same changes. A still larger cell might move a level by up to as much again, either way. Any other charge takes the change of the nearest one that was repeated.", "As the Fermi level rises through the gap, the defect's charge goes from +1 to 0, then −2. (+1/0) lies 0.42 eV above the valence-band top and 2.95 eV below the conduction-band bottom. (0/−2) lies 2.32 eV above the valence-band top and 1.05 eV below the conduction-band bottom. It takes more than one electron at once (negative U), and there the charge −1 lies 0.83 eV higher.", "Counting from the valence-band top, the study from r²SCAN's energies, in the same gap, has (+1/0) at 0.50 eV; (0/−2) at 2.23 eV.", "At a charge of −2, it has 4 Zn at 1.99 Å. At a charge of 0, it has 1 S at 1.60 Å and 1 Zn at 1.89 Å. At a charge of +1, with one unpaired electron and 58% of the atoms' spin on one S, it has 1 S at 1.55 Å.", "The defect's own relaxation in HSE06 gained 0.07 eV at +2, 0.03 eV at +1, 0.02 eV at 0, 0.09 eV at −1 and 0.01 eV at −2.", "At a charge of +1 the defect can capture an electron from the conduction-band bottom, which frees 2.95 eV. Its luminescence isn't settled, since in one parabola the forces would account for under half of the relaxation within the cell (as where a bond forms or breaks, or more rarely where one k-point sets the two states' unlike orientations apart in energy). The atoms then move, by 7.2 amu^½ Å in mass-weighted distance. Any error in HSE06's gap passes into these energies. The two charges' structures weren't found in matching places and orientations, and copies that are alike in the crystal can differ in energy in this supercell at its one k-point. So the final state was relaxed again from its copy nearest the initial structure, and ended 0.05 eV higher.", "HSE06 often makes so wide a gap too narrow, by a few tenths of an eV or, in the widest, by over 2 eV, so levels may lie further from one edge or both than is given, and one just inside the true gap may be missed.", "The search can miss holes that are trapped on separate anions, and the hybrid was given a further start for them only where its notes say so, on one choice of atoms. So a state with several holes may lie lower than any here, by some tenths of an eV or more, which would move or add levels on the valence band's side."], "on DD-RSH-CAM": ["Our DFT code then relaxed the perfect cell and five of the defect's structures in DD-RSH-CAM, on the same lattice. The perfect cell's atoms hardly moved. The valence-band top is the perfect cell's highest level, moved by DD-RSH-CAM's step from its k-point to the true top, and the gap of 4.1 eV is DD-RSH-CAM's by our DFT code. DD-RSH-CAM's share of exact exchange falls from 100% at short range to 18% at long range, which is the inverse of the crystal's electronic permittivity, and is half way between at 0.4 Å.", "At each structure's end our DFT code searched for a lower electronic state, with the net spin free. The atoms were held in that search, so it can miss a state that is lower only once they have moved. At a charge of +2 it found a state 0.29 eV lower, with a net moment of 0.0 μB, which isn't counted, since a carrier is in a band or a wide orbital there, which gains too much by exchange with itself in so small a cell.", "With r²SCAN, VASP also relaxed the states that are stable or nearly so in a larger supercell, of 128 atoms whose images lie 15.2 Å apart, and corrected them likewise. That changed their energies by +0.01 eV at +1, +0.09 eV at 0, −0.05 eV at −1 and −0.15 eV at −2. DD-RSH-CAM wasn't run in that cell, and its energies at those charges are given the same changes. A still larger cell might move a level by up to as much again, either way. Any other charge takes the change of the nearest one that was repeated.", "As the Fermi level rises through the gap, the defect's charge goes from +1 to 0, then −2. (+1/0) lies 0.84 eV above the valence-band top and 3.25 eV below the conduction-band bottom. (0/−2) lies 2.74 eV above the valence-band top and 1.36 eV below the conduction-band bottom. It takes more than one electron at once (negative U), and there the charge −1 lies 0.64 eV higher.", "Counting from the valence-band top, the study from r²SCAN's energies, in HSE06's gap of 3.4 eV, has (+1/0) at 0.50 eV; (0/−2) at 2.23 eV. That puts (+1/0) 2.88 eV and (0/−2) 1.14 eV below HSE06's conduction-band bottom.", "At a charge of −2, it has 4 Zn at 1.96 Å. At a charge of 0, it has 1 S at 1.57 Å and 1 Zn at 1.88 Å. At a charge of +1, with one unpaired electron and 60% of the atoms' spin on one S, it has 1 S at 1.53 Å.", "The defect's own relaxation in DD-RSH-CAM gained 0.18 eV at +2, 0.07 eV at +1, 0.04 eV at 0, 0.18 eV at −1 and 0.03 eV at −2.", "At a charge of +1 the defect can capture an electron from the conduction-band bottom, which frees 3.25 eV. Its luminescence isn't settled, since in one parabola the forces would account for under half of the relaxation within the cell (as where a bond forms or breaks, or more rarely where one k-point sets the two states' unlike orientations apart in energy). The atoms then move, by 7.4 amu^½ Å in mass-weighted distance. Any error in DD-RSH-CAM's gap passes into these energies. The two charges' structures weren't found in matching places and orientations, and copies that are alike in the crystal can differ in energy in this supercell at its one k-point. So the final state was relaxed again from its copy nearest the initial structure, and ended 0.05 eV higher.", "The search can miss holes that are trapped on separate anions, and the hybrid was given a further start for them only where its notes say so, on one choice of atoms. So a state with several holes may lie lower than any here, by some tenths of an eV or more, which would move or add levels on the valence band's side."]}, "run_times": ["HSE06 single point, with a search for lower states, in our DFT code, 2 runs (54 to 55 atoms): 123 to 292 s each on 8 vCPUs (AMD EPYC, Intel Xeon).", "HSE06 relaxation, with a search for lower states, in our DFT code, 7 runs (54 to 55 atoms): 100 to 2,168 s each on 8 vCPUs (AMD EPYC, Intel Xeon).", "HSE06 band edges of the host in our DFT code (2 atoms): 8 s on 16 vCPUs (AMD EPYC).", "DD-RSH-CAM single point, with a search for lower states, in our DFT code, 2 runs (54 to 55 atoms): 293 to 653 s each on 8 vCPUs (Intel Xeon).", "DD-RSH-CAM relaxation, with a search for lower states, in our DFT code, 7 runs (54 to 55 atoms): 166 to 1,394 s each on 8 vCPUs (AMD EPYC).", "DD-RSH-CAM band edges of the host in our DFT code (2 atoms): 11 s on 16 vCPUs (AMD EPYC).", "HSE06 single point of a reference in our DFT code (2 atoms): 10 s on 8 vCPUs (AMD EPYC).", "r²SCAN single point, with a search for lower states, in our DFT code, 4 runs (54 to 55 atoms): 34 to 50 s each on 8 vCPUs (AMD EPYC).", "r²SCAN single point of a reference in our DFT code (2 atoms): 9 s on 8 vCPUs (AMD EPYC).", "G₀W₀ of the host in our DFT code (2 atoms): 6 s on 16 vCPUs (AMD EPYC).", "G₀W₀ of a doped supercell in our DFT code (55 atoms): 49 s on 16 vCPUs (AMD EPYC)."]}